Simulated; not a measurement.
{"material": "amorphous Ga₁₉Si₁₁Te₅₁Se₁₉", "nominal_atomic_percent": {"Ga": 19.0, "Se": 19.0, "Si": 11.0, "Te": 51.0}, "how_its_cells_were_made": "A learned potential (a NEP) cooled 6 melts of about 100 atoms (starting temperature 1200 K) at 0.7 K/ps, under 0.3 GPa, and another, PET-MAD, annealed them. VASP, in r²SCAN+rVV10 without spin, then relaxed each glass's atoms and volume at 0 K. The melts were cooled under a load, which was chosen to bring six trial glasses near their measured densities. So fast a quench leaves more disorder than a real glass has, and the composition may really crystallise or unmix.", "cell": "Number 6 of 6. One cell's values scatter about the glass's.", "atoms_in_the_cell": {"Ga": 20, "Se": 19, "Si": 11, "Te": 52}, "structure": {"method": "A learned potential's quench, last relaxed in r²SCAN+rVV10 by our DFT code.", "cubic_cell_side_angstrom": 14.995, "positions_angstrom": {"Ga": [[11.24, 10.59, 0.97], [3.59, 9.18, 11.95], [6.1, 1.8, 6.86], [2.21, 4.46, 1.85], [5.09, 14.99, 9.92], [8.75, 1.32, 9.05], [3.83, 4.83, 6.35], [9.46, 7.29, 13.63], [0.5, 4.08, 4.71], [2.05, 11.22, 0.43], [13.68, 0.58, 4.9], [7.85, 4.86, 1.5], [2.96, 8.06, 0.88], [7.86, 0.18, 12.38], [5.41, 1.87, 0.45], [10.5, 11.76, 6.39], [10.09, 11.18, 11.86], [9.78, 6.12, 4.81], [6.32, 4.85, 4.33], [13.18, 2.94, 1.91]], "Se": [[7.03, 2.98, 8.69], [5.67, 5.57, 2.17], [1.26, 12.65, 13.69], [12.98, 6.74, 0.19], [9.28, 6.93, 1.09], [7.22, 6.8, 9.93], [4.89, 3.0, 5.13], [1.83, 7.73, 7.56], [11.93, 9.11, 2.69], [14.75, 6.19, 9.87], [2.46, 4.17, 8.16], [3.81, 9.79, 14.3], [8.83, 10.05, 10.19], [14.75, 4.69, 2.47], [11.31, 3.37, 0.44], [14.11, 5.04, 6.47], [5.3, 10.25, 10.62], [11.92, 5.85, 3.76], [8.54, 8.15, 4.4]], "Si": [[12.24, 4.87, 14.05], [14.16, 11.85, 13.41], [2.11, 14.66, 9.04], [1.57, 7.61, 9.86], [8.4, 13.07, 0.34], [11.5, 7.06, 1.91], [8.81, 8.83, 6.56], [0.77, 5.68, 7.87], [7.86, 7.0, 7.74], [2.99, 10.46, 3.78], [7.06, 8.88, 10.98]], "Te": [[12.29, 3.07, 8.9], [0.6, 9.7, 4.08], [14.08, 9.4, 12.56], [13.06, 12.4, 0.61], [9.76, 5.42, 7.34], [5.44, 14.94, 13.48], [0.56, 9.2, 1.33], [11.78, 1.77, 3.73], [9.85, 13.51, 13.24], [6.46, 0.76, 2.59], [6.06, 12.55, 14.75], [14.79, 0.95, 1.11], [11.12, 9.43, 13.59], [1.2, 10.95, 7.2], [10.76, 5.61, 12.15], [1.31, 10.02, 10.77], [8.84, 0.37, 1.34], [1.15, 1.52, 4.76], [12.1, 11.42, 10.07], [11.1, 13.53, 8.24], [3.0, 12.59, 2.42], [11.22, 9.33, 7.11], [7.65, 14.92, 5.78], [6.35, 11.6, 4.47], [6.8, 3.81, 14.28], [0.97, 1.66, 10.12], [14.15, 1.48, 7.42], [4.8, 2.39, 11.01], [2.46, 5.77, 4.28], [3.43, 6.69, 11.23], [13.63, 13.0, 4.72], [8.77, 2.62, 12.52], [2.48, 1.85, 12.45], [0.19, 13.5, 7.8], [10.93, 1.43, 10.61], [13.99, 1.28, 13.51], [7.55, 14.1, 9.96], [3.29, 13.26, 10.71], [8.77, 11.04, 1.69], [7.79, 11.2, 6.79], [2.93, 1.91, 1.49], [4.51, 8.66, 2.89], [4.18, 14.94, 7.42], [14.41, 3.95, 13.08], [13.59, 13.32, 11.41], [5.76, 6.7, 6.21], [3.91, 11.06, 6.06], [7.07, 8.22, 13.39], [10.99, 12.71, 4.03], [2.69, 5.79, 14.72], [10.0, 0.98, 6.72], [8.68, 3.89, 3.81]]}}, "density": {"method": "The volume that VASP's r²SCAN+rVV10 gave after the learned potential's quench.", "known_error": "It was about 4% under the measured density in 32 chalcogenide glasses and films.", "g_per_cm3": 4.85}, "thermal_conductivity": {"method": "Calculated by the harmonic theory of Allen and Feldman, in r²SCAN+rVV10 without spin, by our plane-wave PAW DFT code. That relaxed the cell's atoms again at its volume, to 0.003 eV/Å, and found its force constants by perturbation theory, at 420 eV and Γ. They were interpolated to 4×4×4 wavevectors. The long-ranged forces of the Born charges are left out in this cell, where the filled and empty levels at that k-point, which may be a defect's, lie within 0.5 eV, and the levels there are smeared by 0.05 eV. A mode's diffusivity sums its couplings to the others by the heat flux, and we gave that sum's delta function a Gaussian's standard deviation of 0.35 meV, which is four spacings of the lower half of the modes. The modes have Bose–Einstein statistics, and the structure is frozen at every temperature. Anharmonicity, the long free paths of sound waves, any electrons' heat and a film's interfaces are left out.", "known_error": "It usually reads low, and it failed its check on changes. For about 35 chalcogenide glasses and films at room temperature, it gave a median of about 0.75 of the measured value, and 0.6 to 1.15 for eight in ten. Most bulk selenides read about 0.7, as did Ge₂Sb₂Te₅, the best-measured film, while one laboratory's films and two Te-rich glasses mostly read high. It followed the changes among bulk Ge–Ga–Se glasses, but among like tellurides it did worse than assuming none. Other temperatures are unchecked, and many such glasses soften or crystallise below 600 K.", "at_300_k_w_per_m_k": 0.127, "along_x_y_and_z_at_300_k_w_per_m_k": [0.131, 0.109, 0.14], "by_temperature_w_per_m_k": {"100 K": 0.118, "150 K": 0.123, "200 K": 0.125, "250 K": 0.126, "300 K": 0.127, "400 K": 0.127, "500 K": 0.128, "600 K": 0.128}}, "run_times": ["r²SCAN+rVV10 relaxation, perturbation theory and Allen–Feldman sums in our DFT code (102 atoms): 4,022 s on 16 vCPUs (AMD EPYC)."]}